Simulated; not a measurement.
{"formula": "TiCoRhSn", "space_group": "F-43m", "property": "Bader charges", "method": {"name": "r²SCAN, with Bader's analysis of the density", "program": "our DFT code", "known_error": "In our tests on over 100 crystals, our DFT code's and VASP's mean charges of an element differed by 0.01 e in the median, and by about 0.3 e at most, in perchlorates, where our DFT code's match a calculation with all the electrons."}, "notes": ["A Bader charge is not an oxidation state: in a salt it's usually smaller, and in an alloy it also counts how the atoms share the space.", "Our own script averages the atoms' charges, and gives any maximum of the density on a bond between two like atoms of a non-metal or metalloid to those atoms.", "Electrons between the atoms, as in an electride, count as an atom's unless the density has a maximum there.", "The values leave out spin–orbit coupling.", "The remaining notes are on the crystal's structure and ground state.", "r²SCAN puts the magnetic metals Cr, Fe and Co too low in energy beside many of their compounds, so one that has been made can seem unstable, most of all where that element is among its competing phases.", "r²SCAN can give a metal moments that are too large, or that the real one lacks, and can choose the wrong order."], "caution": "The crystal's structure or ground state is in some doubt; see the notes after the results.", "structure": {"cell": {"a": 6.216}, "sites": [["Ti", "4a", 0, 0, 0], ["Co", "4c", 0.25, 0.25, 0.25], ["Rh", "4d", 0.75, 0.75, 0.75], ["Sn", "4b", 0.5, 0.5, 0.5]], "relaxed_in": "r²SCAN", "starting_structure": "a calculated one from the Alexandria database"}, "values": {"mean_charges_e": {"Ti": 1.42, "Co": -0.29, "Rh": -1.3, "Sn": 0.17}, "mean_basin_volumes_Å3": {"Ti": 9.9, "Co": 13.7, "Rh": 19.3, "Sn": 17.2}}, "ground_state": {"method": "r²SCAN", "program": "our DFT code", "energy_above_hull_meV_per_atom": 4, "magnetic_order": "ferromagnetic"}, "notes_on_the_results": {"notes": ["The remaining notes are on the crystal's structure and ground state.", "The crystal's relaxation moved far from the starting structure.", "The crystal's relaxation began in space group I-4m2 with 4 atoms in the primitive cell, and ended within 0.03 Å of the higher symmetry of space group F-43m."]}, "run_times": {"this_property": ["Our DFT code, r²SCAN single point with Bader charges (4 atoms, 16×16×16 k-mesh, spin-polarised): 2.0 min on 4 vCPUs (AMD EPYC)."]}}